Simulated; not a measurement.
{"title": "Cd dissolved in Mo", "series": ["Cd in elemental metals, on the host's site", "Guests in Mo, on the host's site"], "method": "Plane-wave PAW DFT in our DFT code, in a neutral periodic cell of the ideal crystal, of fixed size, at 0 K, with no zero-point energy or spin–orbit coupling. The learned potential PET-OMat-S 1.0 proposed starting structures, and gives none of the values. r²SCAN relaxed them with quicker settings: a 2×2×2 k-mesh, a smearing of 0.2 eV, coarser grids, larger cores for a host's late metals, and plane waves that fade out around 390 eV. r²SCAN's energies are single points at those structures, on a 5×5×5 mesh (interpolated from a coarser one) with that cutoff at 450 eV and a search for lower electronic and magnetic states, and are extrapolated from a smearing of 0.1 eV to none. PBEsol, RPBE and optB86b-vdW gave single points on the coarse mesh, with spin only where r²SCAN has moments and with those structures stretched to each one's own lattice, and take r²SCAN's correction for the mesh.", "definitions": "A solution energy is that of putting one guest atom in the crystal, and is positive where that costs energy. The guest comes from hexagonal close-packed Cd. A removed host atom joins the host. A relaxation volume is by how much the defect would swell a free crystal, from the cell's pressure. The strain energy is roughly what that swelling would take off the solution energy, and hasn't been taken off. A route's highest saddle includes the making of any vacancy, and so is its activation energy in equilibrium, along its easiest direction. Routes and sites that aren't listed aren't compared, and may be lower.", "known_errors": "These solution energies haven't been checked against measurements. In metals, solutes' activation energies by vacancies were on average 6% off the measured ones, and their differences 74%. That misses our mark for the differences. In tests, a final mesh 1.6 times as dense moved 9 solution energies by 0.03 eV on average (0.9% of their size, and 0.06 eV at most). Cells of twice the size moved 15 solution energies by 0.05 eV on average (1.4% of their size, and 0.19 eV at most). VASP in our DFT code's place moved 9 solution energies by 0.01 eV on average (0.3% of their size, and 0.03 eV at most).", "host": {"name": "Mo", "structure": "body-centred cubic", "space_group": "Im-3m (229)", "r²SCAN lattice constants, Å": [3.151, 3.151, 3.151], "r²SCAN bulk modulus, GPa": 273, "supercell": "108 sites, at least 13.37 Å from their images"}, "sites": {"on the Mo site": {"solution energy, eV": {"r²SCAN": 1.67, "PBEsol": 1.56, "RPBE": 1.74, "optB86b-vdW": 1.56}, "agreement": "r²SCAN, PBEsol, RPBE and optB86b-vdW put it from 1.56 to 1.74 eV, a spread of 11% of r²SCAN's value.", "in r²SCAN": {"guest's nearest atoms' distances, Å": {"Mo": [2.8, 2.8, 2.8, 2.8, 2.8, 2.8, 2.8, 2.8, 3.12, 3.12, 3.12, 3.13, 3.13, 3.13]}, "guest's Bader charge, e": -0.25, "guest's Bader volume, Å³": 15.9, "guest's moment, μB": 0.0, "relaxation volume, Å³": 2.9, "those distances in the perfect crystal, Å": {"Mo": [2.73, 2.73, 2.73, 2.73, 2.73, 2.73, 2.73, 2.73, 3.15, 3.15, 3.15, 3.15, 3.15, 3.15]}, "guest's distance from the site, Å": 0.0, "largest move of a host atom, Å": 0.07, "strain energy of the fixed cell, eV": 0.0, "atoms around the guest (x y z from it, Å)": "Mo 1.62 -1.62 1.62; Mo -1.62 -1.62 1.62; Mo 1.62 1.62 1.62; Mo 1.62 -1.61 -1.62; Mo -1.62 1.62 1.62; Mo 1.62 1.62 -1.62; Mo -1.62 -1.61 -1.62; Mo -1.62 1.62 -1.62; Mo 0.00 0.00 3.12; Mo 3.12 0.00 0.00; Mo -3.12 0.00 0.00; Mo 0.00 0.00 -3.13; Mo 0.00 -3.13 0.00; Mo 0.00 3.13 0.00"}}}, "compared": {"each route's highest saddle over the guest on its lowest site, eV": {"by vacancies": {"r²SCAN": 4.04, "PBEsol": 3.87, "RPBE": 3.6, "optB86b-vdW": 3.74}}}, "run_times": ["r²SCAN relaxation of the perfect supercell, in our DFT code (108 atoms): 127 s on 16 vCPUs (AMD EPYC).", "r²SCAN single points at the full cutoff, on the fine mesh with a search for lower electronic states, and on the coarse mesh, in our DFT code (108 atoms): 882 s on 16 vCPUs (AMD EPYC).", "single points in PBEsol, RPBE, optB86b-vdW, in our DFT code (108 atoms): 174 s on 8 vCPUs (AMD EPYC).", "relaxations of a reference crystal or molecule in each functional, in our DFT code, 4 runs (1 to 2 atoms): 5 to 22 s each on 8 vCPUs (AMD EPYC, Intel Xeon 6975P-C, Intel Xeon Platinum 8488C).", "a search for single sites' forms with the learned potential PET-OMat-S 1.0, which only proposes structures (108 atoms): 41 s on 4 vCPUs (AMD EPYC).", "r²SCAN relaxations of one site, in our DFT code (108 atoms): 125 s on 8 vCPUs (AMD EPYC 9755).", "r²SCAN single points at the full cutoff, on the fine mesh with a search for lower electronic states, and on the coarse mesh, in our DFT code (108 atoms): 42 s on one H100.", "single points in PBEsol, RPBE, optB86b-vdW, in our DFT code (108 atoms): 11 s on one H100."]}